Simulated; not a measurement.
{"material": "amorphous Al₅₇Ta₄₃ oxide", "family": "optical oxide films and glasses", "design": {"base": "Al", "second": "Ta", "second_percent": 43, "third": null, "third_percent": 0, "fourth": null, "fourth_percent": 0}, "nominal_atomic_percent": {"Al": 19.45, "O": 65.87, "Ta": 14.68}, "method": "One cell of this glass, which learned potentials quenched from the melt and DFT then relaxed. One cell's values scatter about the glass's. Springs kept the hot anions from pairing. So fast a quench leaves more disorder than a real glass has, and the composition may really crystallise or unmix. VASP then calculated the cells in r²SCAN+rVV10 at one k-point, without spin. A cell counts as relaxed if no force is over 0.15 eV/Å. A learned potential proposes how the ions follow a strain or a field, and directions in which it slides are pinned. That can leave one cell's modulus a fifth too high. The moduli are Voigt's averages, an upper bound. Neighbours are counted within 1.32 times the cation's usual distance to its three nearest anions, and their means are over the cations. The mean bond length averages each kind of bond's median. The formation energy is from the elements' crystals and molecules, whose runs had their own cutoff and k-meshes, with no correction. The electrons' responses are plain r²SCAN's. The spectrum is of independent electrons on a finer mesh, with the empty bands raised by HSE06's shift. Tauc's line is fitted where α is 30,000 to 200,000 per cm, and no gap is given where it ends well below the cells' lowest transitions. The index is at 633 nm, from ε∞ in a finite field, with that spectrum's dispersion.", "check_against_measurements": {"summary": "Against measurements on dense films and bulk glasses of oxides and oxynitrides, this method's mean error, and its root-mean-square error in a change, were: density 1% low and 5% (45 cases); Young's modulus 18% low and 21% (29 cases); index 1% high and 3% (34 cases); dielectric constant κ 3% low and 37% (76 cases); Tauc gap 13% low and 23% (31 cases, and 1 with no value). Over amorphous materials of all sorts, they were 1% high and 2% for 50 bond lengths, and 1% high and 13% for 53 coordination numbers. No formation energy or thermal conductivity was compared.", "properties": {"density": {"bar": "met", "least_change_taken_as_resolved": "12%"}, "Young's modulus": {"bar": "missed, with an error in a change of 21% (23% among films), against a bar of 11% and 64% for predicting no change", "least_change_taken_as_resolved": "26%"}, "refractive index": {"bar": "missed, with an error in a change of 4.1% among films, against a bar of 3.5% and 19% for predicting no change", "least_change_taken_as_resolved": "7%"}, "dielectric constant κ": {"bar": "missed, with an error in a change of 37% (45% among films), against a bar of 15% and 90% for predicting no change", "least_change_taken_as_resolved": "57%"}, "Tauc gap": {"bar": "missed, with an error in a change of 23%, against a bar of 9% and 39% for predicting no change", "least_change_taken_as_resolved": "26%"}, "mean bond length": {"bar": "missed, with an error in a change of 2.7% among films, against a bar of 2% and 22% for predicting no change", "least_change_taken_as_resolved": "4%"}, "mean coordination number": {"bar": "missed, with an error in a change of 13% (15% among films), against a bar of 10% and 69% for predicting no change", "least_change_taken_as_resolved": "17%"}}}, "atoms_in_the_cell": {"Al": 20, "O": 65, "Ta": 14}, "density_g_per_cm3": 5.482, "youngs_modulus_gpa": 101.193, "mean_coordination": 4.882, "mean_bond_length_angstrom": 1.866, "formation_energy_ev_per_atom": -3.117, "bulk_modulus_gpa": 68.947, "shear_modulus_gpa": 40.304, "failures": [], "structure_from_the_learned_potential": {"cubic_cell_side_angstrom": 10.802, "positions_angstrom": {"Al": [[1.952, 8.448, 3.108], [8.979, 4.354, 7.045], [9.449, 0.42, 6.781], [9.982, 2.521, 4.392], [3.685, 0.258, 4.822], [3.384, 9.91, 8.268], [5.443, 8.148, 9.325], [8.57, 8.787, 0.839], [4.853, 5.493, 8.284], [2.849, 3.583, 9.256], [0.242, 7.046, 0.698], [1.445, 3.284, 2.122], [0.615, 5.589, 3.36], [1.213, 9.3, 10.761], [3.72, 9.581, 0.657], [6.046, 10.097, 6.822], [2.278, 7.008, 8.751], [5.061, 4.413, 0.335], [3.488, 5.723, 2.619], [5.838, 7.274, 1.334]], "O": [[2.238, 3.169, 6.547], [10.279, 8.644, 0.444], [2.912, 0.645, 7.652], [6.329, 10.048, 4.306], [4.12, 7.021, 8.879], [2.207, 5.142, 8.746], [6.863, 8.541, 6.443], [1.332, 5.606, 4.967], [7.818, 3.164, 7.655], [5.019, 8.402, 0.238], [3.388, 7.377, 3.168], [7.783, 9.909, 10.515], [8.854, 3.615, 5.222], [1.011, 6.773, 7.379], [0.271, 10.401, 7.048], [5.744, 3.624, 5.919], [2.821, 2.242, 2.23], [5.808, 3.109, 1.338], [5.821, 1.058, 6.737], [8.9, 1.611, 0.173], [4.489, 0.217, 1.199], [5.161, 9.612, 8.386], [8.825, 10.746, 5.166], [0.436, 2.933, 0.734], [5.964, 5.298, 9.888], [3.66, 5.386, 6.743], [10.709, 4.256, 7.159], [2.256, 8.677, 7.695], [3.324, 9.727, 3.681], [9.686, 6.027, 3.463], [9.567, 8.123, 6.986], [5.921, 8.116, 2.798], [8.566, 5.854, 6.064], [9.67, 1.281, 8.589], [2.163, 9.249, 1.483], [9.018, 1.684, 3.094], [7.55, 7.211, 0.789], [7.942, 3.999, 2.748], [9.796, 5.95, 0.184], [7.128, 7.557, 9.063], [4.694, 7.254, 5.404], [4.841, 5.798, 1.448], [6.584, 5.891, 4.27], [4.696, 1.403, 3.973], [4.464, 9.885, 5.892], [1.468, 2.416, 8.991], [10.461, 1.749, 5.949], [6.193, 5.926, 7.171], [3.53, 3.694, 0.024], [6.425, 1.608, 9.364], [2.854, 9.773, 9.949], [8.528, 9.478, 2.45], [4.086, 4.711, 3.907], [1.943, 4.973, 2.211], [0.827, 7.167, 2.379], [0.595, 0.154, 10.596], [8.654, 5.568, 8.49], [7.957, 3.987, 0.16], [1.061, 8.566, 4.785], [4.534, 3.624, 8.408], [1.442, 7.514, 10.241], [0.306, 3.525, 3.476], [2.103, 0.902, 5.084], [6.789, 1.099, 2.252], [7.898, 10.653, 7.663]], "Ta": [[7.879, 10.761, 3.571], [4.836, 8.617, 4.213], [5.023, 5.316, 5.372], [8.075, 5.704, 10.269], [4.592, 1.748, 2.175], [1.551, 4.993, 6.703], [8.282, 5.163, 4.221], [7.798, 7.212, 7.265], [6.033, 2.669, 7.535], [7.835, 2.578, 1.575], [7.947, 0.601, 9.441], [0.065, 1.791, 10.129], [1.523, 1.461, 6.715], [0.596, 8.534, 6.568]]}}, "structure_relaxed_by_dft": {"cubic_cell_side_angstrom": 10.76, "positions_angstrom": {"Al": [[1.953, 8.441, 3.084], [8.945, 4.317, 6.998], [9.42, 0.407, 6.775], [9.927, 2.514, 4.383], [3.64, 0.278, 4.808], [3.406, 9.881, 8.195], [5.442, 8.129, 9.297], [8.535, 8.743, 0.838], [4.835, 5.466, 8.241], [2.849, 3.546, 9.254], [0.255, 7.031, 0.688], [1.397, 3.278, 2.129], [0.602, 5.597, 3.344], [1.225, 9.282, 10.692], [3.718, 9.569, 0.648], [6.034, 10.053, 6.735], [2.289, 6.981, 8.718], [5.077, 4.388, 0.338], [3.474, 5.699, 2.589], [5.822, 7.27, 1.365]], "O": [[2.255, 3.158, 6.473], [10.238, 8.623, 0.413], [2.929, 0.669, 7.611], [6.307, 10.027, 4.415], [4.126, 7.001, 8.839], [2.231, 5.112, 8.739], [6.819, 8.477, 6.411], [1.32, 5.612, 4.95], [7.791, 3.125, 7.622], [5.008, 8.382, 0.247], [3.382, 7.352, 3.144], [7.712, 9.842, 10.479], [8.792, 3.6, 5.199], [1.015, 6.742, 7.375], [0.289, 10.366, 7.057], [5.735, 3.599, 5.874], [2.726, 2.188, 2.26], [5.814, 3.1, 1.353], [5.795, 1.051, 6.673], [8.839, 1.571, 0.166], [4.476, 0.254, 1.185], [5.178, 9.579, 8.338], [8.829, 10.682, 5.157], [0.386, 2.945, 0.741], [5.95, 5.244, 9.823], [3.643, 5.352, 6.714], [10.675, 4.211, 7.141], [2.269, 8.643, 7.653], [3.313, 9.712, 3.652], [9.637, 6.055, 3.422], [9.535, 8.096, 6.98], [5.922, 8.153, 2.805], [8.553, 5.83, 6.031], [9.608, 1.268, 8.558], [2.16, 9.242, 1.464], [9.003, 1.649, 3.082], [7.526, 7.172, 0.808], [7.953, 3.984, 2.728], [9.779, 5.927, 0.168], [7.115, 7.502, 9.048], [4.635, 7.208, 5.396], [4.845, 5.781, 1.436], [6.539, 5.886, 4.208], [4.65, 1.426, 3.967], [4.384, 9.846, 5.897], [1.464, 2.408, 8.947], [10.402, 1.751, 5.943], [6.171, 5.884, 7.121], [3.555, 3.615, 0.069], [6.348, 1.588, 9.326], [2.872, 9.757, 9.886], [8.494, 9.41, 2.457], [4.073, 4.652, 3.848], [1.923, 4.962, 2.187], [0.828, 7.166, 2.367], [0.602, 0.168, 10.543], [8.632, 5.521, 8.443], [7.936, 3.96, 0.158], [1.08, 8.556, 4.761], [4.494, 3.595, 8.37], [1.461, 7.495, 10.204], [0.273, 3.549, 3.479], [2.046, 0.886, 5.061], [6.746, 1.09, 2.312], [7.864, 10.591, 7.618]], "Ta": [[7.853, 10.697, 3.579], [4.804, 8.591, 4.224], [5.003, 5.279, 5.327], [8.053, 5.68, 10.225], [4.526, 1.785, 2.17], [1.558, 4.967, 6.676], [8.251, 5.171, 4.191], [7.778, 7.168, 7.24], [5.999, 2.643, 7.509], [7.807, 2.545, 1.587], [7.877, 0.578, 9.401], [0.042, 1.799, 10.086], [1.505, 1.467, 6.705], [0.609, 8.503, 6.545]]}}, "run_times": ["melt and quench on the learned potential PET-MAD-S 1.6 (with VASP's single points, to correct its pressure), 4 runs (99 to 100 atoms): 6,459 to 7,267 s each on 4 vCPUs (AMD EPYC).", "r²SCAN+rVV10 relaxation in VASP, 6 runs (99 to 100 atoms): 370 to 891 s each on 16 vCPUs (AMD EPYC).", "r²SCAN response to a field in VASP, 4 runs (99 to 100 atoms): 995 to 1,584 s each on 16 vCPUs (AMD EPYC, Intel Xeon).", "r²SCAN+rVV10 force constants in VASP, 4 runs (99 to 100 atoms): 459 to 736 s each on 16 vCPUs (AMD EPYC, Intel Xeon).", "r²SCAN+rVV10 elastic constants in VASP, 6 runs (99 to 100 atoms): 648 to 1,241 s each on 16 vCPUs (AMD EPYC, Intel Xeon).", "HSE06 levels in VASP, 4 runs (99 to 100 atoms): 122 to 240 s each on 16 vCPUs (AMD EPYC).", "r²SCAN optical spectrum in VASP, 4 runs (99 to 100 atoms): 583 to 690 s each on 16 vCPUs (AMD EPYC).", "melt and quench on the learned potential PET-MAD-S 1.6, 2 runs (99 to 100 atoms): 3,694 to 3,704 s each on 4 vCPUs (Intel Xeon)."]}